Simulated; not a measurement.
{"formula": "V5Ru6Ir", "space_group": "Immm", "property": "optical response and colour of a metal", "method": {"name": "r²SCAN", "program": "dft", "known_error": "In our tests on 21 metals, its reflectance near 633 nm missed the measured one by 4 percentage points in the median, but by 19 to 28 in copper, TiN and AuAl₂, and in an earlier test by 38 in VN."}, "notes": ["The spectrum is that of independent particles, without local fields or spin–orbit coupling. The free electrons' damping isn't calculated, but taken as 0.1 eV. The transitions between bands are smeared by 0.1 eV, and their lifetimes, which would smooth peaks and dips, are left out.", "A reflectance is a flat surface's at normal incidence, and the colour is that of its mirror reflection in daylight. They and ε are means over polarisations. The film is free-standing and has that mean ε, and the sunlight is AM1.5G. The sphere is far smaller than the wavelength, and a value for a range is a mean over photon energy.", "The lowest plasmon is taken as the first energy at which ε₁ rises through zero with an ε₂ under 2, or under 5 if that zero is sharp. The strongest peak of energy loss can lie far higher. Over 8 eV ε₁ often grazes zero, so the plasmon can be many eV wide, and another zero could have counted. Its energy hasn't been tested against measurement."], "structure": {"cell": {"a": 4.046, "b": 6.618, "c": 12.105}, "sites": [["V", "2a", 0, 0, 0], ["V", "4i", 0, 0, 0.3586], ["V", "4j", 0.5, 0, 0.1867], ["Ru", "4h", 0, 0.2848, 0.5], ["Ru", "8l", 0, 0.227, 0.1686], ["Ir", "2d", 0.5, 0, 0.5]], "relaxed_in": "r²SCAN", "starting_structure": "a calculated one from the Alexandria database"}, "values": {"unscreened_plasma_energy_of_free_electrons_eV": 3.23, "least_unscreened_plasma_energy_over_polarisations_eV": 2.55, "polarisation_of_plasmon_and_onset": "along a", "lowest_plasmon_eV": 10.96, "interband_onset_eV": null, "reflectance_percent": {"450 nm": 68, "550 nm": 65, "633 nm": 65, "650 nm": 65}, "permittivity_at_633_nm": {"ε1": 10, "ε2": 50}, "interband_ε2": {"0.5 eV": 68, "0.75 eV": 61, "1 eV": 53, "1.25 eV": 48, "1.5 eV": 50, "2 eV": 50, "3 eV": 37, "5 eV": 10}, "colour_CIELAB": {"L*": 85, "a*": 1, "b*": -2, "C*": 2}, "sunlight_absorbed_by_an_opaque_piece_percent": 34, "daylight_through_a_10_nm_film_percent": 7, "width_of_hyperbolic_range_eV": 0.0, "absorption_of_a_small_sphere_in_water_um2_per_um3": {"400 to 700 nm": 5.7, "700 to 1350 nm": 2.3}, "mean_interband_ε2_from_800_to_2500_nm": 55}, "ground_state": {"method": "r²SCAN", "program": "dft", "energy_above_hull_meV_per_atom": 60, "magnetic_order": "none"}, "notes_on_the_results": {"notes": ["The free electrons' plasma energy is 3.23 eV (3.8 along a, 3.2 along b and 2.6 along c). The plasmon is given for light polarised along a, where the crystal conducts best. That polarisation's ε₁ first rises through zero at 0.60 eV, but with an ε₂ of 83 that is too damped to count as a plasmon. The lowest zero that is sharp, or has little loss, is the plasmon at 10.96 eV.", "For light polarised along a, the ε₂ of the transitions between bands is already over 1 at 0.3 eV, the lowest energy that is looked at, so no onset is given. A clear window, in which it stays under 1 just above the plasmon, is looked for only where the plasmon lies under 5 eV.", "At 633 nm, depending on the polarisation, it reflects 63% along a, 66% along b and 66% along c, a contrast of 3 points.", "The absorption of a small sphere of it in water has no strong, clear peak between 0.5 and 5 eV, but rises to 36 μm² per μm³ by 5 eV. The sphere's plasmon needs ε₁ near −3.5 and a small ε₂.", "From 0.33 eV to 0.60 eV, ε₁ is negative for one polarisation and positive for another, and that is the widest of several such stretches. But to count as hyperbolic it has to be larger in size than ε₂ in both, and no such range is 0.05 eV wide. Within that stretch it comes nearest at 0.47 eV, where ε is −28 + 97i along a, 11 + 62i along b and 22 + 79i along c."]}, "run_times": {"this_property": ["r²SCAN single point with independent-particle optics (12 atoms, 432 k-points, 201 bands, k·p interpolation between the k-points): 7.9 min on 4 vCPUs (Intel Xeon)."]}}